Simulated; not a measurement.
{"formula": "CaPo", "space_group": "Fm-3m", "property": "Bader charges", "method": {"name": "r²SCAN+rVV10, with Bader's analysis of the density", "program": "our DFT code", "known_error": "In our tests on over 100 crystals, our DFT code's and VASP's mean charges of an element differed by 0.01 e in the median, and by about 0.3 e at most, in perchlorates, where our DFT code's match a calculation with all the electrons."}, "notes": ["A Bader charge is not an oxidation state: in a salt it's usually smaller, and in an alloy it also counts how the atoms share the space.", "Our own script averages the atoms' charges, and gives any maximum of the density on a bond between two like atoms of a non-metal or metalloid to those atoms.", "The values leave out spin–orbit coupling.", "The remaining notes are on the crystal's structure and ground state.", "Nearly all the compounds of Po from which the hull is built are copies of like elements' compounds, so a missing competing phase is likelier than usual.", "Without spin–orbit coupling, the gap in r²SCAN+rVV10 of a compound of Pb, Bi or Po can be far wider than the real one, as it is in PbTe and Bi₂Te₃.", "With spin–orbit coupling a gap in r²SCAN+rVV10 is usually too narrow, so it needn't be nearer the real one than the gap without."], "values": {"mean_charges_e": {"Ca": 1.45, "Po": -1.45}, "mean_basin_volumes_Å3": {"Ca": 15.3, "Po": 53.4}}, "structure": {"cell": {"a": 6.502}, "sites": [["Ca", "4a", 0, 0, 0], ["Po", "4b", 0.5, 0.5, 0.5]], "relaxed_in": "r²SCAN+rVV10", "starting_structure": "a calculated one from the Materials Cloud three-dimensional crystals database, as copied in the data set Massive Atomic Diversity"}, "ground_state": {"method": "r²SCAN+rVV10", "program": "our DFT code", "energy_above_hull_meV_per_atom": 0, "magnetic_order": "none"}, "run_times": {"this_property": ["Our DFT code, r²SCAN+rVV10 single point with Bader charges (2 atoms, 8×8×8 k-mesh): 4 s on 4 vCPUs (AMD EPYC)."]}}